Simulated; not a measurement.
{"formula": "Ce3NpS4", "space_group": "Cmmm", "property": "a calculation that gave no result", "of": {"calculation": "relaxation and ground state"}, "method": {"name": "r²SCAN", "program": "dft"}, "structure": {"left_out_as_possibly_compressed": true, "relaxed_in": null, "starting_structure": "a calculated one from the Alexandria database"}, "notes_on_the_results": {"notes": ["The electrons settled in another state when the bands were calculated."]}, "run_times": {"relaxation_and_ground_state": ["The learned potential PET-OMat, first guess at the structure, which DFT may not use (8 atoms): 8 s on 4 vCPUs (Intel Xeon).", "r²SCAN single point, 8 runs (8 atoms, spin-polarised): from 1.9 min to 4.1 min (both of those: 180 k-points, light settings) on 4 vCPUs (Intel Xeon), summing to 22 min.", "r²SCAN single point, 15 runs (spin-polarised): from 2.0 min (16 atoms, 90 k-points, light settings) to 17 min (16 atoms, 108 k-points, light settings) on 16 vCPUs (Intel Xeon), summing to 2.0 h.", "r²SCAN relaxation, with its SCF unconverged, 2 runs (8 atoms, spin-polarised): 86 s (240 k-points) and 3.3 min (432 k-points) on 16 vCPUs (Intel Xeon).", "r²SCAN relaxation, 4 runs (8 atoms, spin-polarised): from 4.5 min to 20 min (both of those: 432 k-points, 5 steps) on 16 vCPUs (Intel Xeon), summing to 47 min.", "r²SCAN single point with band energies, 5 runs (8 atoms, 432 k-points, bands at 298 k-points, spin-polarised): 7.4 to 21 min each on 16 vCPUs (Intel Xeon), summing to 60 min.", "Together these used 64 vCPU-hours."]}}